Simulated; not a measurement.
{"formula": "Fe2CrSi", "space_group": "Fm-3m", "property": "surface energy and band edges", "of": {"face": "(1 0 0)", "terminations": ["2 Fe, with CrSi at 1.39 Å beneath it as cut", "CrSi, with 2 Fe at 1.39 Å beneath it as cut"]}, "method": {"name": "r²SCAN on a slab", "program": "dft", "known_error": "Magnets with a gap are untested, and on ten faces of other crystals ionisation energies were on average 0.8 eV too low in r²SCAN and 0.4 eV off in HSE06, and up to 1.7 and 1.1 too low."}, "notes": ["The slab was started in the crystal's magnetic order, and no other was tried at the face.", "The band edges given are the crystal's own.", "The surface stress is rough: in our test on one face of a metal, it went from 0.8 to 1.9 N/m with the mesh and the thickness.", "The moments are sizes, for each element's outermost atoms, however deep those lie. Each is within a sphere whose radius is about 0.4 of its atom's shortest bond, so a change in that bond at the face changes the value by that alone.", "The cut breaks 25.9 Fe–Cr (2.41 Å), 25.9 Fe–Si (2.41 Å) and 13.0 Cr–Si (2.78 Å) bonds per nm², besides 13.0 Fe–Fe (2.78 Å) contacts, for the two new faces together.", "The slab's two sides differ, so its energy and stress are their means, and any pair of numbers is in the order of the terminations.", "The slab's atoms weren't shaken in DFT, so any distortion that orders the orbitals at the face may have been missed. In our tests with a U on six faces whose ions have a choice of orbitals, shaking lowered two surface energies, by 12 and 23%.", "The slab is bare and stoichiometric. A learned potential (PET-OMat) chose its cut and starting positions, from which r²SCAN relaxed it, with its middle held. A reconstruction may have been missed.", "The remaining notes are on the crystal's structure and ground state.", "r²SCAN puts the magnetic metals Cr, Fe and Co too low in energy beside many of their compounds, so one that has been made can seem unstable, most of all where that element is among its competing phases.", "In an intermetallic compound, boride, carbide or silicide of a transition metal, the gap in r²SCAN can be too wide as well as too narrow.", "r²SCAN can choose the wrong magnetic order, or give one to a crystal that really has none."], "caution": "Some of these results are doubtful; see the notes after them.", "values": {"mean_surface_energy_J_per_m2": 2.41, "ionisation_energy_eV": [4.43, 3.76], "electron_affinity_eV": [4.08, 3.41], "work_function_eV": [4.4, 3.73], "mean_tensile_surface_stress_averaged_over_directions_N_per_m": 3.4, "outer_atoms_move_out_from_slab_middle_A": [{"Fe": 0.26}, {"Si": -0.16, "Cr": 0.25}], "moment_within_spheres_of_topmost_atoms_μB": [{"Cr": 1.23}, {"Cr": 3.5}], "their_moment_within_spheres_in_the_crystal_μB": [{"Cr": 2.0}, {"Cr": 2.0}]}, "structure": {"cell": {"a": 5.558}, "sites": [["Fe", "8c", 0.25, 0.25, 0.25], ["Cr", "4a", 0, 0, 0], ["Si", "4b", 0.5, 0.5, 0.5]], "relaxed_in": "r²SCAN", "starting_structure": "a calculated one from the Materials Cloud three-dimensional crystals database, as copied in the data set Massive Atomic Diversity", "slab": {"atoms": 32, "thickness_A": 22.2, "surface_cell": {"a": 3.93, "b": 3.93, "gamma": 90.0}}}, "ground_state": {"method": "r²SCAN", "program": "dft", "energy_above_hull_meV_per_atom": 123, "magnetic_order": "antiferromagnetic"}, "notes_on_the_results": {"notes": ["Those differ slightly, which adds to the error of any difference between the runs, and can by itself fail a check.", "The slab has no gap. That may be because its faces have states of their own or charge passes between them, but also because its d or f electrons have filled other orbitals than in the crystal, so all its values are doubtful.", "A calculation of the band edges in HSE06 failed, since the slab's spins changed in one of its runs.", "The crystal itself has a stress across the face that comes to 0.4 N/m, so the surface stress may be off by about as much."]}, "run_times": {"this_property": ["The learned potential PET-OMat, first guess at the structure, which DFT may not use (8 atoms): 7 s on 4 vCPUs (AMD EPYC).", "The learned potential PET-OMat, screening and relaxations of candidate slabs, 3 runs (at most 96 atoms): from 32 s (1 face) to 75 s (7 faces) on 16 vCPUs, summing to 2.6 min.", "r²SCAN relaxation in a fixed cell, 15 runs (spin-polarised, cell with vacuum): from 43 s (24 atoms, 100 k-points, 4 steps) to 25 min (96 atoms, 30 k-points, 8 steps) on 16 vCPUs (AMD EPYC), summing to 78 min.", "r²SCAN single point, 22 runs (spin-polarised): from 19 s (8 atoms, 2,352 k-points) to 19 min (96 atoms, 56 k-points, cell with vacuum) on 16 vCPUs, summing to 93 min.", "r²SCAN single point, 4 runs (spin-polarised): from 15 s (8 atoms, 448 k-points) to 71 s (24 atoms, 24 k-points, cell with vacuum) on 4 vCPUs (AMD EPYC), summing to 3.0 min.", "HSE06 single point with band energies (8 atoms, 72 k-points, bands at 5 k-points, spin-polarised): 15 s on 16 vCPUs (AMD EPYC).", "r²SCAN single point with band energies, 2 runs (8 atoms, bands at 1 k-point, spin-polarised): 7 s (72 k-points) and 10 s (216 k-points) on 4 vCPUs (AMD EPYC).", "HSE06 single point, 4 runs (spin-polarised, cell with vacuum): from 8.5 min (32 atoms, 18 k-points) to 19 min (24 atoms, 36 k-points) on 16 vCPUs (AMD EPYC), summing to 50 min.", "HSE06 single point (64 atoms, 12 k-points, spin-polarised, cell with vacuum): 16 min on 32 vCPUs (AMD EPYC).", "r²SCAN single point (32 atoms, 64 k-points, spin-polarised, cell with vacuum): 25 min on 16 vCPUs (AMD EPYC).", "Together these used 75 vCPU-hours.", "These runs were for 5 cuts of its faces together."]}}